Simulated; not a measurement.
{"formula": "Ga3AlP4", "space_group": "P-43m", "property": "a dopant's or impurity's charge states, levels and formation energy", "of": {"defect": "Fe on Al's site"}, "series": ["Guests on Al's site in Ga3AlP4 (P-43m)", "Fe on Al's site in different crystals"], "results": {"r²SCAN": {"method": {"name": "r²SCAN supercell at one k-point, searched from several starting structures in PBEsol, corrected for its size, and set against HSE06's band edges, with the energies of the states that are stable or nearly so from a larger supercell of 96 atoms", "program": "VASP 6.6.1 for the supercells and the alignment of the band edges, and our DFT code for the host's permittivities, gap in HSE06 and competing phases, with our own scripts for the search, the relaxations and the size correction", "known_error": "As it's run here, against 45 measured levels of 3d metals on a site (19 in Si or Ge), this method was 0.21 eV off on average, or 17% of the gap (101% at worst), and mostly too high, where guessing mid-gap is 24% off. Any that it didn't find in the gap (8) count as at its edge. That missed our pass mark, since it often mistook the change from one guest to another. As it's run here, 30 levels of 3d metals were 0.19 eV from measured ones on average, or 22% of their mean depth, and mostly too high. Any that it didn't find in the gap (1) count as at its edge. The tests of the method as it's run here weren't blind: the calculation, and our rules for which values count, were refined after results on those cases had been seen, though nothing was fitted to them. With earlier builds and no larger supercell, a blind test passed our mark on 28 levels of Ti to Cu, nearly all in tetrahedral semiconductors, whose depths were 0.18 eV from measured ones on average (21% of the mean depth), though both in gaps of over 3.5 eV were 0.8 eV too high. Formation energies were checked only for 8 interstitial 3d metals in Si, and were 0.43 eV (16%) from measured ones on average, and mostly too low.", "formation_energies": "They are VASP's, all lowered by 0.03 eV, which is our DFT code's difference from it on single points at a charge of −1, each with its own elements. That is because VASP's PAW files here are lighter."}, "values": {"stable_charges": [0, -1, -2], "transition_levels": [{"charges": "0/-1", "above_valence_band_eV": 1.08, "below_conduction_band_eV": 1.21}, {"charges": "-1/-2", "above_valence_band_eV": 2.01, "below_conduction_band_eV": 0.27}], "formation_energy_with_fermi_level_at_valence_band_top_eV": {"0": 1.47, "-1": 2.55, "-2": 4.56, "-3": 7.61}, "formation_energy_with_fermi_level_in_mid_gap_eV": 1.4, "growth_for_these_energies": {"favours_the_defect": "most", "chemical_potentials_from_elements_at_0_K_eV": {"Fe": -0.09, "Al": -0.69}, "in_equilibrium_with": ["solid FeP from the Materials Project", "solid AlP from the Materials Project"]}, "unpaired_electrons": {"0": 5, "-1": 4, "-2": 3}, "capture_of_a_carrier": {"charge_before": 0, "captures": "electron", "zero_phonon_line_eV": 1.21, "relaxation_energy_eV": 0.11, "mean_phonon_energy_meV": null, "huang_rhys_factor": null, "classical_barrier_to_nonradiative_capture_eV": null, "emission_peak_if_radiative_eV": 1.1, "emission_width_at_300_K_eV": 0.18}}, "bader_charges": {"method": "Bader's partition of r²SCAN's density in our DFT code, on VASP's structures and spins, in units of e. They are usually much smaller than formal charges.", "by_the_cell's_charge": {"0": {"guest": 0.94, "atom_that_it_replaces": 2.21, "nearest_neighbours": [{"element": "P", "count": 4, "mean_charge": -0.93, "in_the_perfect_crystal": -1.24}]}, "−1": {"guest": 0.8, "atom_that_it_replaces": 2.21, "nearest_neighbours": [{"element": "P", "count": 4, "mean_charge": -0.95, "in_the_perfect_crystal": -1.24}]}, "−2": {"guest": 0.55, "atom_that_it_replaces": 2.21, "nearest_neighbours": [{"element": "P", "count": 4, "mean_charge": -0.92, "in_the_perfect_crystal": -1.24}]}}}, "second_code": {"method": "Our DFT code repeated the stable states in r²SCAN as single points on VASP's structures and spins, with its own PAW files and its own energies of the elements. It then searched each for a lower electronic state, with the spin free and the atoms held. The structures, the band edges, any change in a larger supercell and any hydrogen-like estimate are taken from the first calculation, so those aren't checked.", "levels_above_valence_band": {"(0/−1)": {"VASP_eV": 1.08, "dft_eV": 1.07, "difference_as_percent_of_the_gap": -0.3}, "(−1/−2)": {"VASP_eV": 2.01, "dft_eV": 2.02, "difference_as_percent_of_the_gap": 0.3}}, "formation_energy_from_the_elements_in_mid_gap": {"VASP_eV": 2.03, "dft_eV": 2.0, "difference_as_percent": -1.5}, "search_by_charge": {"0": "It found no state more than 0.05 eV lower.", "−1": "It found no state more than 0.05 eV lower.", "−2": "It found no state more than 0.05 eV lower."}}}, "HSE06": {"method": {"name": "HSE06 supercell at one k-point, with the atoms relaxed from where r²SCAN left them after a search in PBEsol, and corrected for its size, with r²SCAN's changes of energy in a larger supercell of 96 atoms", "program": "Our DFT code, after the semilocal runs in VASP 6.6.1, with our own scripts for the search, the relaxations and the size correction", "known_error": "As it's run here, against 45 measured levels of 3d metals on a site (19 in Si or Ge), this method was 0.18 eV off on average, or 16% of the gap (101% at worst), where guessing mid-gap is 24% off. Any that it didn't find in the gap (7) count as at its edge. That missed our pass mark, since it often mistook the change from one guest to another. As it's run here, 30 levels of 3d metals were 0.18 eV from measured ones on average, or 21% of their mean depth. Any that it didn't find in the gap (5) count as at its edge. The tests of the method as it's run here weren't blind: the calculation, and our rules for which values count, were refined after results on those cases had been seen, though nothing was fitted to them."}, "values": {"stable_charges": [0, -1], "transition_levels": [{"charges": "0/-1", "above_valence_band_eV": 0.79, "below_conduction_band_eV": 1.5}], "capture_of_a_carrier": {"charge_before": 0, "captures": "electron", "zero_phonon_line_eV": 1.5, "relaxation_energy_eV": 0.11, "mean_phonon_energy_meV": null, "huang_rhys_factor": null, "classical_barrier_to_nonradiative_capture_eV": null, "emission_peak_if_radiative_eV": 1.38, "emission_width_at_300_K_eV": 0.18}}}, "DD-RSH-CAM": {"method": {"name": "DD-RSH-CAM supercell at one k-point, with the atoms relaxed from where r²SCAN left them after a search in PBEsol, and corrected for its size, with r²SCAN's changes of energy in a larger supercell of 96 atoms", "program": "Our DFT code, after the semilocal runs in VASP 6.6.1, with our own scripts for the search, the relaxations and the size correction", "known_error": "As it's run here, against 42 measured levels of 3d metals on a site (19 in Si or Ge), this method was 0.23 eV off on average, or 19% of the gap (89% at worst), where guessing mid-gap is 24% off. Any that it didn't find in the gap (7) count as at its edge. That missed our pass mark, since it often mistook the change from one guest to another. It gave no value for 3 more. As it's run here, 27 levels of 3d metals were 0.44 eV from measured ones on average, or 51% of their mean depth. We count that as a miss. Any that it didn't find in the gap (7) count as at its edge. It gave no value for 3 more, which may be the harder ones. The tests of the method as it's run here weren't blind: the calculation, and our rules for which values count, were refined after results on those cases had been seen, though nothing was fitted to them."}, "values": {"host_band_gap_eV": 2.38, "stable_charges": [0, -1], "transition_levels": [{"charges": "0/-1", "above_valence_band_eV": 0.96, "below_conduction_band_eV": 1.41}], "capture_of_a_carrier": {"charge_before": 0, "captures": "electron", "zero_phonon_line_eV": 1.41, "relaxation_energy_eV": 0.14, "mean_phonon_energy_meV": 37, "huang_rhys_factor": 3.6, "classical_barrier_to_nonradiative_capture_eV": 3.02, "emission_peak_if_radiative_eV": 1.28, "emission_width_at_300_K_eV": 0.21}}}}, "formation_energy_from_the_elements_in_mid_gap": {"about": "The guest comes from its element at 0 K, and any atom that it replaces returns to its own, so no compound limits their chemical potentials. The Fermi level is in the middle of HSE06's gap, and each method has its own lowest charge there. The elements have r²SCAN's structures and magnetic orders in each method, but for weak moments and moves worth under 0.05 eV, and any change that r²SCAN found in a larger supercell is added in each. Unless it's noted otherwise, the r²SCAN and rev-vdW-DF2 values are VASP's, shifted by our DFT code's difference from it on single points in r²SCAN. The HSE06 value comes from the same code and supercells as its levels, with no dispersion forces. The rev-vdW-DF2 value comes from single points in VASP on r²SCAN's structures and spins, at each charge within 0.5 eV of the lowest in r²SCAN. HSE06's and rev-vdW-DF2's formation energies haven't been checked against measurements. HSE06's value rests on elemental Fe, and a hybrid is poorly suited to a magnetic metal.", "r²SCAN": {"program": "VASP, shifted towards our DFT code", "charge": -1, "energy_eV": 2.0}, "HSE06": {"program": "our DFT code", "charge": -1, "energy_eV": 1.4, "by_charge_with_fermi_level_at_valence_band_top_eV": {"0": 1.75, "−1": 2.54}}, "rev-vdW-DF2": {"program": "VASP, shifted towards our DFT code", "charge": -1, "energy_eV": 2.17}, "agreement": {"on_the_sign": "they agree", "spread_eV": 0.77, "spread_as_percent_of_the_mean_size": 41}}, "explaining_quantities": {"about": "These are for the first supercell, and the charges that came out stable, except those whose energy is only an estimate. Each functional relaxes from the last one's structure, and stops once it's predicted to gain under 8 meV more (16 in r²SCAN, after its first step), so distances may be a few hundredths of an Å off its own minimum, or still the last one's. One k-point can split bonds that should be equal, by as much as 6% for a soft centre in a narrow gap, and so a splitting of that size doesn't show a real distortion. A guest's move off its site may be false too. Orbitals are Kohn–Sham ones at the supercell's one k-point, which misses the band edges, and count from that functional's own valence-band top with no correction for the cell's charge, so they aren't transition levels. The nearest atoms needn't all be bonded.", "host_band_edges_on_r²SCAN's_structure_with_the_mean_potentials_aligned": {"r²SCAN": {"valence_band_top_eV": 0.0, "conduction_band_bottom_eV": 1.89}, "HSE06": {"valence_band_top_eV": -0.26, "conduction_band_bottom_eV": 2.03}}, "host_static_permittivity_in_r²SCAN_principal_values": [10.9, 10.9, 10.9], "r²SCAN": {"moments_and_shares": "within VASP's atomic spheres", "nearest_atoms_of_the_replaced_atom_Å": {"P": [2.36, 2.36, 2.36, 2.36]}, "by_charge": {"0": {"nearest_atoms_Å": {"P": [2.34, 2.34, 2.34, 2.34]}, "guest_off_its_site_Å": 0.0, "largest_move_of_a_host_atom_Å": 0.03, "the_cell's_moment_μB": 5, "moment_on_the_guest_μB": 3.59, "highest_filled_orbital": {"eV": -0.32, "percent_on_the_guest": 18}, "lowest_empty_orbital": {"eV": 0.85, "percent_on_the_guest": 88}}, "-1": {"nearest_atoms_Å": {"P": [2.32, 2.32, 2.32, 2.32]}, "guest_off_its_site_Å": 0.0, "largest_move_of_a_host_atom_Å": 0.05, "the_cell's_moment_μB": 4, "moment_on_the_guest_μB": 3.21, "highest_filled_orbital": {"eV": 0.68, "percent_on_the_guest": 88}, "lowest_empty_orbital": {"eV": 1.48, "percent_on_the_guest": 86}}, "-2": {"nearest_atoms_Å": {"P": [2.27, 2.27, 2.27, 2.27]}, "guest_off_its_site_Å": 0.01, "largest_move_of_a_host_atom_Å": 0.1, "the_cell's_moment_μB": 3, "moment_on_the_guest_μB": 2.53, "highest_filled_orbital": {"eV": 1.3, "percent_on_the_guest": 86}, "lowest_empty_orbital": {"eV": 2.2, "percent_on_the_guest": 18}}}}, "HSE06": {"moments_and_shares": "Hirshfeld's and Voronoi's, in our DFT code", "nearest_atoms_of_the_replaced_atom_Å": {"P": [2.36, 2.36, 2.36, 2.36]}, "by_charge": {"0": {"nearest_atoms_Å": {"P": [2.36, 2.36, 2.36, 2.36]}, "guest_off_its_site_Å": 0.0, "largest_move_of_a_host_atom_Å": 0.01, "the_cell's_moment_μB": 5, "moment_on_the_guest_μB": 3.88, "highest_filled_orbital": {"eV": -0.48, "percent_on_the_guest": 6}, "lowest_empty_orbital": {"eV": 1.68, "percent_on_the_guest": 55}}, "-1": {"nearest_atoms_Å": {"P": [2.37, 2.36, 2.36, 2.37]}, "guest_off_its_site_Å": 0.0, "largest_move_of_a_host_atom_Å": 0.04, "the_cell's_moment_μB": 4, "moment_on_the_guest_μB": 3.49, "highest_filled_orbital": {"eV": -0.2, "percent_on_the_guest": 12}, "lowest_empty_orbital": {"eV": 2.51, "percent_on_the_guest": 17}}}}, "DD-RSH-CAM": {"moments_and_shares": "Hirshfeld's and Voronoi's, in our DFT code", "nearest_atoms_of_the_replaced_atom_Å": {"P": [2.35, 2.35, 2.35, 2.35]}, "by_charge": {"0": {"nearest_atoms_Å": {"P": [2.38, 2.38, 2.39, 2.39]}, "guest_off_its_site_Å": 0.0, "largest_move_of_a_host_atom_Å": 0.03, "the_cell's_moment_μB": 5, "moment_on_the_guest_μB": 4.26, "highest_filled_orbital": {"eV": -0.53, "percent_on_the_guest": 4}, "lowest_empty_orbital": {"eV": 2.23, "percent_on_the_guest": 47}}, "-1": {"nearest_atoms_Å": {"P": [2.41, 2.41, 2.41, 2.41]}, "guest_off_its_site_Å": 0.0, "largest_move_of_a_host_atom_Å": 0.06, "the_cell's_moment_μB": 4, "moment_on_the_guest_μB": 3.73, "highest_filled_orbital": {"eV": -0.27, "percent_on_the_guest": 8}, "lowest_empty_orbital": {"eV": 2.71, "percent_on_the_guest": 4}}}}}, "structure": {"host": {"relaxed_in": "r²SCAN", "relaxed_by": "our DFT code", "cell": {"a": 5.459}, "sites": [["Ga", "3c", 0, 0.5, 0.5], ["Al", "1a", 0, 0, 0], ["P", "4e", 0.25, 0.25, 0.25]], "starting_structure": "an ordered model of a disordered alloy, made by putting other elements into a structure from the Materials Project or the Crystallography Open Database and relaxing it with the learned potential PET-OMat"}, "defect_in_r²SCAN": {"supercell_vectors_Å": [[-5.459, -5.459, 5.459], [-5.459, 5.459, 5.459], [-5.459, 0.0, -10.919]], "the_16_nearest_atoms_from_the_guest_by_charge_Å": {"0": [["P", 1.35, -1.35, -1.35], ["P", -1.35, -1.35, 1.35], ["P", 1.35, 1.35, 1.35], ["P", -1.35, 1.35, -1.35], ["Ga", 0.0, 2.73, 2.72], ["Ga", -2.73, 2.72, 0.0], ["Ga", 0.01, -2.73, 2.72], ["Ga", -2.72, 0.0, 2.73], ["Ga", -2.72, -2.73, -0.01], ["Ga", 2.73, -2.73, 0.0], ["Ga", 0.01, 2.72, -2.73], ["Ga", 2.73, 0.0, 2.72], ["Ga", 2.73, 2.72, -0.01], ["Ga", 0.0, -2.73, -2.73], ["Ga", -2.73, 0.0, -2.73], ["Ga", 2.73, 0.0, -2.73]], "-1": [["P", -1.33, -1.36, 1.33], ["P", 1.34, 1.35, 1.34], ["P", 1.33, -1.36, -1.33], ["P", -1.33, 1.35, -1.34], ["Ga", -2.7, -0.02, 2.71], ["Ga", 2.71, 0.02, 2.71], ["Ga", -2.7, 0.02, -2.71], ["Ga", 2.71, -0.02, -2.71], ["Ga", 0.01, 2.72, 2.71], ["Ga", -2.71, 2.72, -0.02], ["Ga", -0.01, 2.72, -2.72], ["Ga", 2.72, 2.72, 0.01], ["Ga", -0.02, -2.73, 2.72], ["Ga", 0.03, -2.73, -2.72], ["Ga", -2.72, -2.73, 0.02], ["Ga", 2.72, -2.73, -0.03]], "-2": [["P", -1.31, 1.31, -1.31], ["P", 1.31, 1.31, 1.31], ["P", 1.31, -1.31, -1.31], ["P", -1.31, -1.31, 1.31], ["Ga", -2.69, 2.7, -0.03], ["Ga", 2.69, 2.7, 0.03], ["Ga", -2.7, 0.04, -2.7], ["Ga", 0.03, 2.7, 2.69], ["Ga", -0.03, 2.7, -2.7], ["Ga", 2.7, 0.04, 2.7], ["Ga", -2.7, -0.05, 2.7], ["Ga", 2.7, -0.05, -2.7], ["Ga", 2.7, -2.71, -0.05], ["Ga", -2.7, -2.71, 0.05], ["Ga", 0.05, -2.71, -2.71], ["Ga", -0.05, -2.71, 2.71]]}}}, "notes": {"on all the methods": ["Charges from +3 to −3 were calculated, in a supercell of 48 atoms whose images lie 9.5 Å apart. There, at one mean-value k-point, away from Γ, VASP relaxed 49 defect structures with PBEsol, and then, with r²SCAN, the best at each charge that the defect held. A relaxation stops, often at its first step in the second functional, once it is predicted to gain under 4 meV more in the first or 8 meV in the second (16 after its first step), and that gain is counted. One that runs out of steps may have up to 50 meV left. The size correction (after Kumagai and Oba) uses a static permittivity of 10.9. Of the structures in PBEsol, 16 began from random distortions, at charges of +1, 0, −1 and −2. Where PBEsol left other forms near the best there, the lowest few were relaxed in r²SCAN too. That stage found no clearly lower state that is counted.", "Only the nearest neighbours are listed, so longer bonds may be left out.", "Every value leaves out spin–orbit coupling, which in r²SCAN narrows the host's gap by 0.02 eV (1%).", "The host was relaxed with its symmetry kept. On a coarser k-mesh that both codes took, VASP's gap with the supercell's PAW files differs from our DFT code's in HSE06 by +0.000 eV (+0.0%), and in DD-RSH-CAM by +0.007 eV (+0.3%).", "DD-RSH-CAM's share of exact exchange comes from the electronic permittivity in r²SCAN, and wasn't made self-consistent. Fitted to the screening in the random-phase approximation on r²SCAN's bands, its inverse range is 1.25 Å⁻¹.", "The search can still miss a lower structure. In 91 settled defects of a random sample, twelve further random starting structures at each charge that they held lowered the least energy at some Fermi level by over 0.1 eV in 11, in r²SCAN's first supercell. The median of those falls was 0.4 eV (17% of the gap), and the largest 1.9 eV. Counting unstable charges too, 27 of 424 states fell by over 0.1 eV. This record's values include no such further random structures.", "To scale any error here, 0.1 eV is 4.4% of this crystal's gap in HSE06. The tests and other runs of ours that the methods' notes cite mostly used earlier builds of the programs."], "on r²SCAN": ["Aligned by the mean electrostatic potential, HSE06's valence-band top lies 0.26 eV below r²SCAN's, and its conduction-band bottom 0.14 eV above r²SCAN's, whose gap is 1.89 eV with the supercell's settings. Unless it is said below, a deep level stays put while those edges move, so its depth changes by that edge's shift.", "With r²SCAN, VASP also relaxed the states that are stable or nearly so in a larger supercell, of 96 atoms whose images lie 13.4 Å apart, and corrected them likewise. That changed their energies by −0.06 eV at 0, −0.03 eV at −1 and −0.07 eV at −2. One more state was run in that cell, but at a charge of +1, a carrier that was held in the first cell didn't stay localised there by our test, which can be too strict, so its energy is less sure. The results include those changes, while the structures and the relaxation that follows a capture are the first cell's. Any other charge takes the change of the nearest one that was repeated. Counting from the valence-band top, the first cell alone gave (0/−1) at 1.04 eV; (−1/−2) at 2.06 eV.", "No positive state was found to be stable in the gap (though the crossing (+1/0) lies only 0.17 eV inside the valence band).", "At a charge of −1, with four unpaired electrons and 92% of the atoms' spin on one Fe, it has 4 P at 2.32 Å, where Al had 4 P at 2.36 Å. At a charge of −2, with three unpaired electrons and 94% of the atoms' spin on one Fe, it has 4 P at 2.27 Å, where Al had 4 P at 2.36 Å. At a charge of 0, with five unpaired electrons and 85% of the atoms' spin on one Fe, it has 4 P at 2.34 Å, where Al had 4 P at 2.36 Å.", "These energies put the crystal 3 meV per atom above its competing phases of other formulas, which is within the functional's error, so it is taken as level with them, which narrows the chemical potentials' range or fixes them.", "At a charge of 0 the defect can capture an electron from the conduction-band bottom, which frees 1.21 eV. The atoms then move, by 1.0 amu^½ Å in mass-weighted distance, and give 0.11 eV to phonons, so the emission peaks at 1.10 eV. Of that relaxation, 0.05 eV is the correction for the cell's size, mostly for the ions' polarisation beyond it. The motion and its forces are only those within the cell. They relax too little within the cell for the phonons' energy to be told from noise, but by a classical estimate the band is 0.18 eV wide at half its height at 300 K. As it came, that energy is 30 meV, for a Huang–Rhys factor of 3.8, which is only for information. The two states' parabolas cross 2.7 eV up, which is the classical barrier to capture without light. Any error in HSE06's gap passes into these energies. This isn't the light of a transition within Fe's own d or f shells, which wasn't calculated. With so little relaxation the barrier can't be told from noise either. In our tests of an earlier version of this method in GaN, emission peaks were 0.15 to 0.9 eV too low, or 4 to 26% of its gap.", "Where Fe has a partly filled d or f shell, its levels are less sure, since r²SCAN misplaces such a shell. That near the conduction-band bottom, and at so high a charge, (−1/−2) may not lie in the gap at all, given the error of the correction for the cell's size.", "With the Fermi level at the valence-band top, the formation energy is 2.82 eV at a charge of +3. By these runs that charge is never stable, and in a larger cell the defect may not keep it.", "With the Fermi level less than 0.01 eV below the conduction-band bottom its energy is below zero, so it would form until it had pushed the Fermi level back.", "At a charge of +2 and −3, where it isn't stable, the last carriers may be the band's own, which only so small a cell holds near the defect. The size correction reaches 1.6 eV in the first supercell, so the energy at a charge of −3 is less sure.", "The chemical potentials rest on energies at 0 K in r²SCAN, by our DFT code, of the elements, the host and any competing phases, each relaxed within its symmetry and searched for lower magnetic states in small cells. Those phases were picked from lists of known and predicted crystals by earlier calculations and learned potentials' estimates, so one may have been missed. Unmeasured cells that seem to be only the host with a little of the guest weren't counted.", "The formation energy depends only on the difference between the two chemical potentials, and other pairs may give the same."], "on HSE06": ["Our DFT code then relaxed the perfect cell and nine of the defect's structures in HSE06, on the same lattice. The perfect cell's atoms hardly moved. That hardly changed the gap.", "At each structure's end our DFT code searched for a lower electronic state, with the net spin free. The atoms were held in that search, so it can miss a state that is lower only once they have moved. For the states that count it found none more than 0.03 eV lower.", "With r²SCAN, VASP also relaxed the states that are stable or nearly so in a larger supercell, of 96 atoms whose images lie 13.4 Å apart, and corrected them likewise. That changed their energies by −0.06 eV at 0, −0.03 eV at −1 and −0.07 eV at −2. One more state was run in that cell, but at a charge of +1, a carrier that was held in the first cell didn't stay localised there by our test, which can be too strict, so its energy is less sure. HSE06 wasn't run in that cell, and its energies at those charges are given the same changes. Any other charge takes the change of the nearest one that was repeated.", "As the Fermi level rises through the gap, the defect's charge goes from 0 to −1. (0/−1) lies 0.79 eV above the valence-band top and 1.50 eV below the conduction-band bottom. No positive state was found to be stable in the gap (though the crossing (+1/0) lies only 0.45 eV inside the valence band).", "Counting from the valence-band top, the study from r²SCAN's energies, in the same gap, has (0/−1) at 1.08 eV; (−1/−2) at 2.01 eV.", "At a charge of −1, with four unpaired electrons and 87% of the atoms' spin on one Fe, it has 4 P at 2.37 Å, where Al had 4 P at 2.36 Å. At a charge of 0, with five unpaired electrons and 78% of the atoms' spin on one Fe, it has 4 P at 2.36 Å, where Al had 4 P at 2.36 Å.", "In HSE06 some of the charge is in a band at a charge of −3, so that state is left out.", "The defect's own relaxation in HSE06 gained 0.11 eV at +3, 0.05 eV at +2, 0.04 eV at +1, 0.01 eV at 0, 0.05 eV at −1 and 0.05 eV at −2.", "At a charge of 0 the defect can capture an electron from the conduction-band bottom, which frees 1.50 eV. The atoms then move, by 1.0 amu^½ Å in mass-weighted distance, and give 0.11 eV to phonons, so the emission peaks at 1.38 eV. Of that relaxation, 0.05 eV is the correction for the cell's size, mostly for the ions' polarisation beyond it. The motion and its forces are only those within the cell. They relax too little within the cell for the phonons' energy to be told from noise, but by a classical estimate the band is 0.18 eV wide at half its height at 300 K. As it came, that energy is 35 meV, for a Huang–Rhys factor of 3.3, which is only for information. The two states' parabolas cross 4.2 eV up, which is the classical barrier to capture without light. Any error in HSE06's gap passes into these energies. This isn't the light of a transition within Fe's own d or f shells, which wasn't calculated. With so little relaxation the barrier can't be told from noise either. This hybrid's light, as it's calculated here, wasn't checked against measurement.", "Where Fe has a partly filled d or f shell, its levels are less sure, since its starting structures and spins come from semilocal functionals, and a hybrid too can misplace such a shell."], "on DD-RSH-CAM": ["Our DFT code then relaxed the perfect cell and nine of the defect's structures in DD-RSH-CAM, on the same lattice. The perfect cell's atoms moved by up to 0.01 Å, which gained 0.01 eV, and the defect's structures were given the same moves beforehand. The valence-band top and the gap of 2.38 eV are DD-RSH-CAM's by our DFT code for the crystal's own cell, whose atoms were relaxed likewise, but on a k-mesh and with its symmetry kept. That widened the gap by 0.01 eV. DD-RSH-CAM's share of exact exchange falls from 100% at short range to 11% at long range, which is the inverse of the crystal's electronic permittivity, and is half way between at 0.4 Å.", "At each structure's end our DFT code searched for a lower electronic state, with the net spin free. The atoms were held in that search, so it can miss a state that is lower only once they have moved. For the states that count it found none more than 0.03 eV lower.", "With r²SCAN, VASP also relaxed the states that are stable or nearly so in a larger supercell, of 96 atoms whose images lie 13.4 Å apart, and corrected them likewise. That changed their energies by −0.06 eV at 0, −0.03 eV at −1 and −0.07 eV at −2. One more state was run in that cell, but at a charge of +1, a carrier that was held in the first cell didn't stay localised there by our test, which can be too strict, so its energy is less sure. DD-RSH-CAM wasn't run in that cell, and its energies at those charges are given the same changes. Any other charge takes the change of the nearest one that was repeated.", "As the Fermi level rises through the gap, the defect's charge goes from 0 to −1. (0/−1) lies 0.96 eV above the valence-band top and 1.41 eV below the conduction-band bottom. No positive state was found to be stable in the gap (though the crossing (+1/0) lies only 0.49 eV inside the valence band).", "Counting from the valence-band top, the study from r²SCAN's energies, in HSE06's gap of 2.3 eV, has (0/−1) at 1.08 eV; (−1/−2) at 2.01 eV. That puts (0/−1) 1.21 eV and (−1/−2) 0.27 eV below HSE06's conduction-band bottom.", "At a charge of −1, with four unpaired electrons and 93% of the atoms' spin on one Fe, it has 4 P at 2.41 Å, where Al had 4 P at 2.35 Å. At a charge of 0, with five unpaired electrons and 85% of the atoms' spin on one Fe, it has 4 P at 2.38 Å, where Al had 4 P at 2.35 Å.", "In DD-RSH-CAM some of the charge is in a band at a charge of +3, +2, −2 and −3, so those are left out.", "The defect's own relaxation in DD-RSH-CAM gained 0.20 eV at +1, 0.07 eV at 0 and 0.19 eV at −1.", "At a charge of 0 the defect can capture an electron from the conduction-band bottom, which frees 1.41 eV. The atoms then move, by 1.0 amu^½ Å in mass-weighted distance, and give 0.14 eV to phonons, so the emission peaks at 1.28 eV. Of that relaxation, 0.05 eV is the correction for the cell's size, mostly for the ions' polarisation beyond it. The motion and its forces are only those within the cell. By the forces that set off that motion, the phonons' mean energy is 37 meV, and so the Huang–Rhys factor is 3.6. That makes the band 0.17 eV wide at half its height in the cold, and 0.21 eV at 300 K. The two states' parabolas cross 3.0 eV up, which is the classical barrier to capture without light. Any error in DD-RSH-CAM's gap passes into these energies. Stiff modes rule the phonons' mean energy, so the Huang–Rhys factor is a lower bound. This isn't the light of a transition within Fe's own d or f shells, which wasn't calculated. This hybrid's light, as it's calculated here, wasn't checked against measurement.", "Where Fe has a partly filled d or f shell, its levels are less sure, since its starting structures and spins come from semilocal functionals, and a hybrid too can misplace such a shell."]}, "run_times": ["HSE06 single point, with a search for lower states, in our DFT code, 2 runs (48 atoms): 264 to 322 s each on 8 vCPUs (AMD EPYC, Intel Xeon).", "HSE06 relaxation, with a search for lower states, in our DFT code, 10 runs (48 atoms): 112 to 2,505 s each on 8 vCPUs (AMD EPYC, Intel Xeon).", "HSE06 band edges of the host in our DFT code, 2 runs (8 atoms): 19 to 21 s each on 16 vCPUs (Intel Xeon).", "HSE06 relaxation of the host's own cell in our DFT code (8 atoms): 9 s on 8 vCPUs (AMD EPYC).", "DD-RSH-CAM single point, with a search for lower states, in our DFT code, 2 runs (48 atoms): 128 to 2,976 s each on 8 vCPUs (AMD EPYC, Intel Xeon).", "DD-RSH-CAM relaxation, with a search for lower states, in our DFT code, 10 runs (48 atoms): 82 to 4,089 s each on 8 vCPUs (AMD EPYC, Intel Xeon).", "DD-RSH-CAM band edges of the host in our DFT code, 2 runs (8 atoms): 19 to 20 s each on 16 vCPUs (Intel Xeon).", "DD-RSH-CAM relaxation of the host's own cell in our DFT code (8 atoms): 35 s on 8 vCPUs (Intel Xeon).", "HSE06 single point of a reference in our DFT code, 2 runs (1 atoms): 7 to 43 s each on 8 vCPUs (AMD EPYC).", "r²SCAN single point, with a search for lower states, in our DFT code, 4 runs (48 atoms): 33 to 226 s each on 8 vCPUs (AMD EPYC, Intel Xeon).", "r²SCAN single point of a reference in our DFT code, 2 runs (1 atoms): 3 to 4 s each on 8 vCPUs (AMD EPYC)."]}